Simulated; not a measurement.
{"formula": "Ca3ScAl8", "space_group": "R3m", "property": "optical response and colour of a metal", "method": {"name": "r²SCAN", "program": "dft", "known_error": "In our tests on 21 metals, its reflectance near 633 nm missed the measured one by 4 percentage points in the median, but by 19 to 28 in copper, TiN and AuAl₂, and in an earlier test by 38 in VN."}, "notes": ["The spectrum is that of independent particles, without local fields or spin–orbit coupling. The free electrons' damping isn't calculated, but taken as 0.1 eV. The transitions between bands are smeared by 0.1 eV, and their lifetimes, which would smooth peaks and dips, are left out.", "A reflectance is a flat surface's at normal incidence, and the colour is that of its mirror reflection in daylight. They and ε are means over polarisations. The film is free-standing and has that mean ε, and the sunlight is AM1.5G. The sphere is far smaller than the wavelength, and a value for a range is a mean over photon energy. The dip is the lowest clear local minimum from 390 to 750 nm, and its place is only rough.", "The lowest plasmon is taken as the first energy at which ε₁ rises through zero with an ε₂ under 2, or under 5 if that zero is sharp. The strongest peak of energy loss can lie far higher. Over 8 eV ε₁ often grazes zero, so the plasmon can be many eV wide, and another zero could have counted. Its energy hasn't been tested against measurement."], "structure": {"cell": {"a": 5.566, "c": 27.252}, "sites": [["Ca", "3a", 0, 0, 0], ["Ca", "3a", 0, 0, 0.1253], ["Ca", "3a", 0, 0, 0.5008], ["Sc", "3a", 0, 0, 0.6256], ["Al", "3a", 0, 0, 0.3127], ["Al", "3a", 0, 0, 0.8128], ["Al", "9b", 0.1661, 0.8339, 0.8982], ["Al", "9b", 0.168, 0.832, 0.3941]], "relaxed_in": "r²SCAN", "starting_structure": "a calculated one from the Alexandria database"}, "values": {"unscreened_plasma_energy_of_free_electrons_eV": 4.83, "least_unscreened_plasma_energy_over_polarisations_eV": 4.62, "polarisation_of_plasmon_and_onset": "none, as they are those of the mean ε", "lowest_plasmon_eV": 13.73, "interband_onset_eV": null, "reflectance_percent": {"450 nm": 58, "550 nm": 61, "633 nm": 54, "650 nm": 54}, "permittivity_at_633_nm": {"ε1": 1.1, "ε2": 21}, "dip_in_reflectance": {"wavelength_nm": 720, "reflectance_percent": 52}, "interband_ε2": {"0.5 eV": 87, "0.75 eV": 45, "1 eV": 28, "1.25 eV": 21, "1.5 eV": 17, "2 eV": 21, "3 eV": 13, "5 eV": 5.6}, "colour_CIELAB": {"L*": 81, "a*": -6, "b*": 0, "C*": 6}, "sunlight_absorbed_by_an_opaque_piece_percent": 36, "daylight_through_a_10_nm_film_percent": 18, "width_of_hyperbolic_range_eV": 0.0, "absorption_of_a_small_sphere_in_water_um2_per_um3": {"400 to 700 nm": 15, "700 to 1350 nm": 6.3}, "mean_interband_ε2_from_800_to_2500_nm": 35}, "ground_state": {"method": "r²SCAN", "program": "dft", "energy_above_hull_meV_per_atom": 27, "magnetic_order": "none"}, "notes_on_the_results": {"notes": ["The free electrons' plasma energy is 4.83 eV (4.9 across c and 4.6 along c). The mean ε₁ first rises through zero at 1.71 eV, but with an ε₂ of 18 that is too damped to count as a plasmon. The lowest zero that is sharp, or has little loss, is the plasmon at 13.73 eV.", "Up to 8 eV, the mean ε₂ of the transitions between bands has a local peak of 26 at 2.2 eV. It is already over 1 at 0.3 eV, the lowest energy that is looked at, so no onset is given. A clear window, in which it stays under 1 just above the plasmon, is looked for only where the plasmon lies under 5 eV.", "The absorption of a small sphere of it in water has no strong, clear peak between 0.5 and 5 eV, but rises to 71 μm² per μm³ by 5 eV. The sphere's plasmon needs ε₁ near −3.5 and a small ε₂.", "From 1.70 eV to 1.75 eV, ε₁ is negative for one polarisation and positive for another. But to count as hyperbolic it has to be larger in size than ε₂ in both, and no such range is 0.05 eV wide. Within that stretch it comes nearest at 1.72 eV, where ε is 0.64 + 18i across c and −0.65 + 17i along c."]}, "run_times": {"this_property": ["r²SCAN single point with independent-particle optics (12 atoms, 256 k-points, 90 empty bands, k·p interpolation between the k-points): 21 min on 4 vCPUs (AMD EPYC)."]}}